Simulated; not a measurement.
{"material": "amorphous Al₀.₉B₀.₁O₁.₅ on 4H-SiC", "family": "amorphous insulators on GaN and silicon carbide", "design": {"channel": "4H-SiC", "host": "Al", "guest": "B", "share": 0.1, "nitrogen": 0}, "what": "one periodic stack of amorphous Al₀.₉B₀.₁O₁.₅ and 4H-SiC(0001), with two interfaces", "formula": "Al43B5C120H24O84Si120", "method": "Quenched from the melt with the learned potential PET-MAD, and partly relaxed in r²SCAN with the channel's inner planes held. The barriers use this stack's line-up, HSE06 edges for the channel, and dielectric-dependent PBE0 edges for the vibrating glass. The channel is two mirrored halves, whose backs are capped with hydrogen and face each other across a gap.", "check_against_measurements": {"summary": "Barriers for holes were compared with 18 photoemission values from three groups, mostly of simple oxides on GaN. A change of insulator within one group's values was 0.63 eV off, against 1.03 eV for predicting no change, but among the metal oxides alone it was hardly better than predicting no change. Barriers for electrons failed the same check (1.6 eV off, no better than no change), and oxynitrides, the interface's own dipole and the other properties are unchecked.", "properties": {"barrier for holes": {"bar": "missed, with an error in a change of 0.63 eV, where 0.5 was allowed and predicting no change gives 1.03", "least_change_taken_as_resolved": "0.65 eV"}}, "failed": {"barrier for electrons": "an error in a change of 1.63 eV, against a bar of 0.50 and 1.60 for predicting no change"}}, "known_limit": "Against 12 measured cases on GaN and SiC, ten of this method's conduction edges were within about 0.8 eV, as often high as low. MgO's was about 3 eV too low, and that of an oxide of Al and Ti 1.5 eV too high. So a change in the barrier for electrons between insulators was no better than predicting none.", "caveats": ["By our own rule, a cell is partly crystallised if its cations' strongest Bragg peak is over half a perfect crystal's. Glassy ones have 0.15 to 0.4 of it, and some lie between.", "The hybrid's gaps of these glasses can miss those of real films by about 2 eV either way. Silica's is 9.9 eV against a measured 8.9 (Afanas'ev and Stesmans, 2000), and MgO's barriers on GaN are 2.3 eV for holes and 0.1 for electrons, against a measured 1.2 and 2.8 (Supardan and colleagues, 2019)."], "against_photoemission": "This very pair wasn't compared. In the check's Al₂O₃ on 4H-SiC, the insulator's conduction edge over the channel's valence edge is 0.82 eV below one group's measured value, and the barrier for holes is 0.71 eV above one group's measured value. This design may miss by another amount.", "quench_ps": 13.8, "partly_crystallised": false, "strongest_bragg_peak_of_the_cations": 0.226, "barriers_ev": {"electrons": 1.223, "holes": 3.012}, "r2scan_gap_at_one_k_point_ev": 3.066, "largest_force_left_ev_angstrom": 0.148, "structure_from_learned_potential": {"lattice_angstrom": [[9.228, 5.328, 0.0], [-9.228, 5.328, 0.0], [0.0, 0.0, 44.528]], "sites_fractional": [["Si", 0.997, 0.5079, 0.616], ["Si", 0.1666, 0.8366, 0.6166], ["Si", 0.0009, 0.0087, 0.6168], ["Si", 0.1675, 0.3404, 0.6154], ["Si", 0.3332, 0.6705, 0.6145], ["Si", 0.3293, 0.1716, 0.6151], ["Si", 0.5015, 0.5138, 0.6159], ["Si", 0.6662, 0.8427, 0.6154], ["Si", 0.498, 0.0046, 0.6143], ["Si", 0.6655, 0.3415, 0.6159], ["Si", 0.8283, 0.6731, 0.6155], ["Si", 0.8284, 0.1728, 0.6155], ["C", 0.1652, 0.6705, 0.6018], ["C", 0.3306, 0.0027, 0.6016], ["C", 0.1635, 0.1719, 0.601], ["C", 0.333, 0.5055, 0.6006], ["C", 0.499, 0.838, 0.6008], ["C", 0.4988, 0.3415, 0.6026], ["C", 0.6662, 0.6762, 0.6007], ["C", 0.8339, 0.0078, 0.6021], ["C", 0.6634, 0.1721, 0.601], ["C", 0.8325, 0.5073, 0.6012], ["C", 0.001, 0.8397, 0.6031], ["C", 0.9973, 0.3394, 0.6027], ["Si", 0.166, 0.667, 0.559], ["Si", 0.3325, 0.9999, 0.559], ["Si", 0.1658, 0.1673, 0.5589], ["Si", 0.3336, 0.5007, 0.5587], ["Si", 0.5, 0.8337, 0.5586], ["Si", 0.4999, 0.3351, 0.5595], ["Si", 0.6663, 0.6681, 0.5587], ["Si", 0.8337, 0.0014, 0.5592], ["Si", 0.666, 0.1675, 0.5588], ["Si", 0.8332, 0.5012, 0.559], ["Si", 0.0006, 0.8347, 0.5596], ["Si", 0.9993, 0.3344, 0.5594], ["C", 0.1667, 0.5, 0.5449], ["C", 0.3333, 0.8333, 0.5449], ["C", 0.1667, 1.0, 0.5449], ["C", 0.3333, 0.3333, 0.5449], ["C", 0.5, 0.6667, 0.5449], ["C", 0.5, 0.1667, 0.5449], ["C", 0.6667, 0.5, 0.5449], ["C", 0.8333, 0.8333, 0.5449], ["C", 0.6667, 1.0, 0.5449], ["C", 0.8333, 0.3333, 0.5449], ["C", 0.0, 0.6667, 0.5449], ["C", 0.0, 0.1667, 0.5449], ["Si", 0.1667, 0.5, 0.5023], ["Si", 0.3333, 0.8333, 0.5023], ["Si", 0.1667, 1.0, 0.5023], ["Si", 0.3333, 0.3333, 0.5023], ["Si", 0.5, 0.6667, 0.5023], ["Si", 0.5, 0.1667, 0.5023], ["Si", 0.6667, 0.5, 0.5023], ["Si", 0.8333, 0.8333, 0.5023], ["Si", 0.6667, 1.0, 0.5023], ["Si", 0.8333, 0.3333, 0.5023], ["Si", 0.0, 0.6667, 0.5023], ["Si", 0.0, 0.1667, 0.5023], ["C", 0.1667, 0.6667, 0.4882], ["C", 0.3333, 0.0, 0.4882], ["C", 0.1667, 0.1667, 0.4882], ["C", 0.3333, 0.5, 0.4882], ["C", 0.5, 0.8333, 0.4882], ["C", 0.5, 0.3333, 0.4882], ["C", 0.6667, 0.6667, 0.4882], ["C", 0.8333, 0.0, 0.4882], ["C", 0.6667, 0.1667, 0.4882], ["C", 0.8333, 0.5, 0.4882], ["C", 0.0, 0.8333, 0.4882], ["C", 0.0, 0.3333, 0.4882], ["Si", 0.1667, 0.6667, 0.4458], ["Si", 0.3333, 0.0, 0.4458], ["Si", 0.1667, 0.1667, 0.4458], ["Si", 0.3333, 0.5, 0.4458], ["Si", 0.5, 0.8333, 0.4458], ["Si", 0.5, 0.3333, 0.4458], ["Si", 0.6667, 0.6667, 0.4458], ["Si", 0.8333, 0.0, 0.4458], ["Si", 0.6667, 0.1667, 0.4458], ["Si", 0.8333, 0.5, 0.4458], ["Si", 0.0, 0.8333, 0.4458], ["Si", 0.0, 0.3333, 0.4458], ["C", 1.0, 0.5, 0.4318], ["C", 0.1667, 0.8333, 0.4318], ["C", 0.0, 0.0, 0.4318], ["C", 0.1667, 0.3333, 0.4318], ["C", 0.3333, 0.6667, 0.4318], ["C", 0.3333, 0.1667, 0.4318], ["C", 0.5, 0.5, 0.4318], ["C", 0.6667, 0.8333, 0.4318], ["C", 0.5, 1.0, 0.4318], ["C", 0.6667, 0.3333, 0.4318], ["C", 0.8333, 0.6667, 0.4318], ["C", 0.8333, 0.1667, 0.4318], ["Si", 1.0, 0.5, 0.3893], ["Si", 0.1667, 0.8333, 0.3893], ["Si", 0.0, 0.0, 0.3893], ["Si", 0.1667, 0.3333, 0.3893], ["Si", 0.3333, 0.6667, 0.3893], ["Si", 0.3333, 0.1667, 0.3893], ["Si", 0.5, 0.5, 0.3893], ["Si", 0.6667, 0.8333, 0.3893], ["Si", 0.5, 1.0, 0.3893], ["Si", 0.6667, 0.3333, 0.3893], ["Si", 0.8333, 0.6667, 0.3893], ["Si", 0.8333, 0.1667, 0.3893], ["C", 0.1667, 0.6667, 0.3751], ["C", 0.3333, 0.0, 0.3751], ["C", 0.1667, 0.1667, 0.3751], ["C", 0.3333, 0.5, 0.3751], ["C", 0.5, 0.8333, 0.3751], ["C", 0.5, 0.3333, 0.3751], ["C", 0.6667, 0.6667, 0.3751], ["C", 0.8333, 0.0, 0.3751], ["C", 0.6667, 0.1667, 0.3751], ["C", 0.8333, 0.5, 0.3751], ["C", 0.0, 0.8333, 0.3751], ["C", 0.0, 0.3333, 0.3751], ["H", 0.1667, 0.6667, 0.3511], ["H", 0.3333, 0.0, 0.3511], ["H", 0.1667, 0.1667, 0.3511], ["H", 0.3333, 0.5, 0.3511], ["H", 0.5, 0.8333, 0.3511], ["H", 0.5, 0.3333, 0.3511], ["H", 0.6667, 0.6667, 0.3511], ["H", 0.8333, 0.0, 0.3511], ["H", 0.6667, 0.1667, 0.3511], ["H", 0.8333, 0.5, 0.3511], ["H", 0.0, 0.8333, 0.3511], ["H", 0.0, 0.3333, 0.3511], ["Si", 0.0026, 0.4973, 0.9987], ["Si", 0.1676, 0.8329, 0.9987], ["Si", 0.0017, 0.0089, 0.0012], ["Si", 0.1726, 0.3389, 0.0004], ["Si", 0.3352, 0.6709, 0.9993], ["Si", 0.3352, 0.1673, 0.0], ["Si", 0.4997, 0.5032, 0.0012], ["Si", 0.6749, 0.8376, 0.9997], ["Si", 0.5045, 0.0054, 0.9978], ["Si", 0.6686, 0.3365, 0.9989], ["Si", 0.8374, 0.6683, 0.0006], ["Si", 0.8303, 0.1671, 0.0011], ["C", 0.1677, 0.668, 0.0135], ["C", 0.3348, 0.9993, 0.0128], ["C", 0.1698, 0.171, 0.0147], ["C", 0.3345, 0.5049, 0.0146], ["C", 0.5051, 0.837, 0.0122], ["C", 0.501, 0.3358, 0.0137], ["C", 0.6703, 0.6687, 0.014], ["C", 0.8345, 0.0021, 0.0152], ["C", 0.666, 0.1699, 0.0143], ["C", 0.8374, 0.5021, 0.0135], ["C", 0.0032, 0.8388, 0.0129], ["C", 0.0023, 0.3327, 0.0137], ["Si", 0.1668, 0.6669, 0.0561], ["Si", 0.3337, 0.9995, 0.0559], ["Si", 0.1671, 0.1676, 0.0569], ["Si", 0.3331, 0.5008, 0.0568], ["Si", 0.501, 0.8343, 0.0558], ["Si", 0.5003, 0.3335, 0.0563], ["Si", 0.6673, 0.667, 0.0567], ["Si", 0.8332, 0.0001, 0.0571], ["Si", 0.666, 0.1671, 0.0564], ["Si", 0.8341, 0.5, 0.0562], ["Si", 0.001, 0.8344, 0.0563], ["Si", 0.0005, 0.3334, 0.0564], ["C", 0.1667, 0.5, 0.0706], ["C", 0.3333, 0.8333, 0.0706], ["C", 0.1667, 1.0, 0.0706], ["C", 0.3333, 0.3333, 0.0706], ["C", 0.5, 0.6667, 0.0706], ["C", 0.5, 0.1667, 0.0706], ["C", 0.6667, 0.5, 0.0706], ["C", 0.8333, 0.8333, 0.0706], ["C", 0.6667, 1.0, 0.0706], ["C", 0.8333, 0.3333, 0.0706], ["C", 0.0, 0.6667, 0.0706], ["C", 0.0, 0.1667, 0.0706], ["Si", 0.1667, 0.5, 0.1131], ["Si", 0.3333, 0.8333, 0.1131], ["Si", 0.1667, 1.0, 0.1131], ["Si", 0.3333, 0.3333, 0.1131], ["Si", 0.5, 0.6667, 0.1131], ["Si", 0.5, 0.1667, 0.1131], ["Si", 0.6667, 0.5, 0.1131], ["Si", 0.8333, 0.8333, 0.1131], ["Si", 0.6667, 1.0, 0.1131], ["Si", 0.8333, 0.3333, 0.1131], ["Si", 0.0, 0.6667, 0.1131], ["Si", 0.0, 0.1667, 0.1131], ["C", 0.1667, 0.6667, 0.1273], ["C", 0.3333, 0.0, 0.1273], ["C", 0.1667, 0.1667, 0.1273], ["C", 0.3333, 0.5, 0.1273], ["C", 0.5, 0.8333, 0.1273], ["C", 0.5, 0.3333, 0.1273], ["C", 0.6667, 0.6667, 0.1273], ["C", 0.8333, 0.0, 0.1273], ["C", 0.6667, 0.1667, 0.1273], ["C", 0.8333, 0.5, 0.1273], ["C", 0.0, 0.8333, 0.1273], ["C", 0.0, 0.3333, 0.1273], ["Si", 0.1667, 0.6667, 0.1696], ["Si", 0.3333, 0.0, 0.1696], ["Si", 0.1667, 0.1667, 0.1696], ["Si", 0.3333, 0.5, 0.1696], ["Si", 0.5, 0.8333, 0.1696], ["Si", 0.5, 0.3333, 0.1696], ["Si", 0.6667, 0.6667, 0.1696], ["Si", 0.8333, 0.0, 0.1696], ["Si", 0.6667, 0.1667, 0.1696], ["Si", 0.8333, 0.5, 0.1696], ["Si", 0.0, 0.8333, 0.1696], ["Si", 0.0, 0.3333, 0.1696], ["C", 1.0, 0.5, 0.1837], ["C", 0.1667, 0.8333, 0.1837], ["C", 0.0, 0.0, 0.1837], ["C", 0.1667, 0.3333, 0.1837], ["C", 0.3333, 0.6667, 0.1837], ["C", 0.3333, 0.1667, 0.1837], ["C", 0.5, 0.5, 0.1837], ["C", 0.6667, 0.8333, 0.1837], ["C", 0.5, 1.0, 0.1837], ["C", 0.6667, 0.3333, 0.1837], ["C", 0.8333, 0.6667, 0.1837], ["C", 0.8333, 0.1667, 0.1837], ["Si", 1.0, 0.5, 0.2262], ["Si", 0.1667, 0.8333, 0.2262], ["Si", 0.0, 0.0, 0.2262], ["Si", 0.1667, 0.3333, 0.2262], ["Si", 0.3333, 0.6667, 0.2262], ["Si", 0.3333, 0.1667, 0.2262], ["Si", 0.5, 0.5, 0.2262], ["Si", 0.6667, 0.8333, 0.2262], ["Si", 0.5, 1.0, 0.2262], ["Si", 0.6667, 0.3333, 0.2262], ["Si", 0.8333, 0.6667, 0.2262], ["Si", 0.8333, 0.1667, 0.2262], ["C", 0.1667, 0.6667, 0.2403], ["C", 0.3333, 0.0, 0.2403], ["C", 0.1667, 0.1667, 0.2403], ["C", 0.3333, 0.5, 0.2403], ["C", 0.5, 0.8333, 0.2403], ["C", 0.5, 0.3333, 0.2403], ["C", 0.6667, 0.6667, 0.2403], ["C", 0.8333, 0.0, 0.2403], ["C", 0.6667, 0.1667, 0.2403], ["C", 0.8333, 0.5, 0.2403], ["C", 0.0, 0.8333, 0.2403], ["C", 0.0, 0.3333, 0.2403], ["H", 0.1667, 0.6667, 0.2644], ["H", 0.3333, 0.0, 0.2644], ["H", 0.1667, 0.1667, 0.2644], ["H", 0.3333, 0.5, 0.2644], ["H", 0.5, 0.8333, 0.2644], ["H", 0.5, 0.3333, 0.2644], ["H", 0.6667, 0.6667, 0.2644], ["H", 0.8333, 0.0, 0.2644], ["H", 0.6667, 0.1667, 0.2644], ["H", 0.8333, 0.5, 0.2644], ["H", 0.0, 0.8333, 0.2644], ["H", 0.0, 0.3333, 0.2644], ["Al", 0.537, 0.5254, 0.8915], ["O", 0.3123, 0.1579, 0.6504], ["Al", 0.6647, 0.6615, 0.9442], ["O", 0.7099, 0.8437, 0.9621], ["Al", 0.6122, 0.0421, 0.7751], ["O", 0.9501, 0.1976, 0.9165], ["O", 0.8844, 0.9745, 0.8666], ["O", 0.6824, 0.3501, 0.652], ["O", 0.8566, 0.1726, 0.8484], ["O", 0.8079, 0.1763, 0.6528], ["O", 0.0939, 0.0863, 0.7037], ["Al", 0.7959, 0.2543, 0.822], ["O", 0.9015, 0.6374, 0.704], ["Al", 0.5481, 0.792, 0.7261], ["O", 0.8638, 0.4106, 0.9108], ["O", 0.9827, 0.5114, 0.6543], ["O", 0.9582, 0.0002, 0.7506], ["B", 0.9717, 0.986, 0.6832], ["Al", 0.744, 0.5211, 0.8434], ["O", 0.1507, 0.8111, 0.9612], ["O", 0.0925, 0.7171, 0.9097], ["Al", 0.0179, 0.6588, 0.7863], ["O", 0.5704, 0.6775, 0.8683], ["O", 0.0678, 0.0742, 0.8177], ["Al", 0.9388, 0.8531, 0.8783], ["O", 0.0129, 0.8225, 0.7808], ["Al", 0.4604, 0.1758, 0.7905], ["O", 0.6622, 0.5265, 0.9194], ["O", 0.6073, 0.144, 0.8089], ["O", 0.1779, 0.6514, 0.7916], ["O", 0.893, 0.3559, 0.7073], ["O", 0.5063, 0.5526, 0.6522], ["O", 0.1106, 0.8906, 0.8611], ["O", 0.8107, 0.097, 0.7935], ["O", 0.5772, 0.1983, 0.9061], ["O", 0.3621, 0.3687, 0.695], ["O", 0.8117, 0.091, 0.709], ["O", 0.3649, 0.7141, 0.7429], ["O", 0.5871, 0.6601, 0.7087], ["Al", 0.7077, 0.7288, 0.6744], ["O", 0.9416, 0.3882, 0.8009], ["O", 0.8138, 0.6803, 0.6514], ["O", 0.4951, 0.9883, 0.6513], ["O", 0.2828, 0.0509, 0.8039], ["Al", 0.9996, 0.3931, 0.9278], ["O", 0.4006, 0.4609, 0.7558], ["O", 0.4958, 0.3451, 0.7954], ["O", 0.4061, 0.846, 0.9095], ["O", 0.9273, 0.5348, 0.7562], ["Al", 0.3409, 0.5158, 0.938], ["O", 0.1985, 0.1607, 0.7555], ["O", 0.4513, 0.8959, 0.7958], ["O", 0.3627, 0.1089, 0.7074], ["Al", 0.3533, 0.8318, 0.6724], ["O", 0.6151, 0.4017, 0.7249], ["O", 0.8711, 0.6636, 0.869], ["O", 0.6677, 0.3382, 0.9631], ["O", 0.1832, 0.3572, 0.6514], ["Al", 0.8892, 0.0399, 0.8255], ["O", 0.7821, 0.8545, 0.8142], ["B", 0.082, 0.0853, 0.7353], ["Al", 0.5615, 0.2494, 0.8678], ["O", 0.3559, 0.3963, 0.9051], ["Al", 0.3287, 0.4933, 0.6716], ["Al", 0.1157, 0.0141, 0.7853], ["Al", 0.5313, 0.2015, 0.7218], ["Al", 0.5386, 0.0272, 0.9234], ["O", 0.507, 0.1177, 0.7574], ["O", 0.6888, 0.986, 0.9088], ["O", 0.2714, 0.5404, 0.705], ["Al", 0.8179, 0.7228, 0.7968], ["B", 0.2721, 0.6524, 0.7173], ["O", 0.4984, 0.5281, 0.9647], ["Al", 0.2159, 0.3434, 0.7688], ["Al", 0.2388, 0.7105, 0.9302], ["O", 0.198, 0.344, 0.9622], ["O", 0.5092, 0.8731, 0.6964], ["O", 0.1748, 0.1475, 0.91], ["B", 0.2715, 0.2547, 0.8921], ["O", 0.6736, 0.8594, 0.6529], ["O", 0.7142, 0.6226, 0.7638], ["O", 0.9126, 0.8462, 0.9175], ["Al", 0.7014, 0.3799, 0.9253], ["Al", 0.2853, 0.1844, 0.6867], ["O", 0.2905, 0.2247, 0.8636], ["O", 0.6522, 0.5969, 0.8205], ["Al", 0.8511, 0.1038, 0.8845], ["Al", 0.489, 0.9787, 0.8318], ["Al", 0.4909, 0.4714, 0.7219], ["O", 0.174, 0.8171, 0.6546], ["O", 0.2147, 0.4218, 0.8031], ["Al", 0.5334, 0.5196, 0.7874], ["O", 0.5533, 0.8804, 0.8514], ["O", 0.333, 0.6713, 0.6519], ["Al", 0.8405, 0.0279, 0.9429], ["O", 0.837, 0.6752, 0.9631], ["O", 0.7728, 0.21, 0.7494], ["Al", 0.8422, 0.074, 0.7513], ["O", 0.7319, 0.3427, 0.8465], ["O", 0.191, 0.525, 0.9187], ["O", 0.8146, 0.1478, 0.9652], ["O", 0.3168, 0.1611, 0.9639], ["Al", 0.7943, 0.5558, 0.7352], ["O", 0.4251, 0.0766, 0.8528], ["O", 0.329, 0.6649, 0.9622], ["O", 0.5776, 0.4211, 0.8672], ["Al", 0.6032, 0.7396, 0.8306], ["Al", 0.6633, 0.0212, 0.6767], ["Al", 0.0554, 0.6925, 0.8696], ["O", 0.1114, 0.5894, 0.8501], ["Al", 0.3629, 0.7162, 0.7833], ["Al", 0.5384, 0.8031, 0.891], ["O", 0.5052, 0.0082, 0.9614], ["Al", 0.8221, 0.3438, 0.671], ["O", 0.0039, 0.0393, 0.9635], ["O", 0.212, 0.7263, 0.7026], ["B", 0.7887, 0.211, 0.7157], ["Al", 0.2313, 0.0631, 0.8432], ["Al", 0.9385, 0.3738, 0.7595], ["O", 0.0083, 0.4841, 0.9628], ["Al", 0.1769, 0.1739, 0.9477], ["O", 0.6544, 0.175, 0.6987], ["O", 0.4819, 0.6626, 0.7988], ["O", 0.049, 0.299, 0.7518], ["O", 0.8844, 0.6103, 0.8137], ["Al", 0.1171, 0.498, 0.8181], ["O", 0.8562, 0.8743, 0.6942], ["O", 0.6503, 0.9227, 0.7527], ["O", 0.0079, 0.0223, 0.6537], ["Al", 0.9936, 0.76, 0.937], ["O", 0.5191, 0.6641, 0.9198], ["Al", 0.041, 0.6689, 0.6805]]}, "structure_after_r2scan": {"lattice_angstrom": [[9.228, 5.328, 0.0], [-9.228, 5.328, 0.0], [0.0, 0.0, 44.528]], "sites_fractional": [["Si", 0.9971, 0.5022, 0.6157], ["Si", 0.1663, 0.8315, 0.6167], ["Si", 0.0015, 0.004, 0.6168], ["Si", 0.1678, 0.3357, 0.6155], ["Si", 0.3329, 0.6656, 0.6144], ["Si", 0.3298, 0.1666, 0.6153], ["Si", 0.5013, 0.5079, 0.6156], ["Si", 0.6667, 0.8369, 0.6155], ["Si", 0.4982, 0.9996, 0.6146], ["Si", 0.6661, 0.336, 0.6162], ["Si", 0.8288, 0.6675, 0.6154], ["Si", 0.8284, 0.1667, 0.6152], ["C", 0.165, 0.6662, 0.6017], ["C", 0.331, 0.9986, 0.6018], ["C", 0.1642, 0.1677, 0.6011], ["C", 0.333, 0.5012, 0.6004], ["C", 0.4998, 0.8338, 0.6009], ["C", 0.4992, 0.3366, 0.6028], ["C", 0.6665, 0.6712, 0.6008], ["C", 0.8341, 0.0026, 0.6022], ["C", 0.6634, 0.1673, 0.601], ["C", 0.8325, 0.5026, 0.6012], ["C", 0.0008, 0.8353, 0.6032], ["C", 0.9975, 0.3344, 0.6027], ["Si", 0.1659, 0.6663, 0.559], ["Si", 0.3325, 0.9991, 0.5592], ["Si", 0.1659, 0.1667, 0.5591], ["Si", 0.3335, 0.5001, 0.5587], ["Si", 0.5003, 0.8331, 0.5587], ["Si", 0.5, 0.3342, 0.5596], ["Si", 0.6663, 0.6674, 0.5588], ["Si", 0.8337, 0.0005, 0.5592], ["Si", 0.6658, 0.1667, 0.5589], ["Si", 0.8331, 0.5004, 0.5591], ["Si", 0.0007, 0.834, 0.5597], ["Si", 0.9994, 0.3335, 0.5594], ["C", 0.1667, 0.5, 0.5449], ["C", 0.3333, 0.8333, 0.5449], ["C", 0.1667, 1.0, 0.5449], ["C", 0.3333, 0.3333, 0.5449], ["C", 0.5, 0.6667, 0.5449], ["C", 0.5, 0.1667, 0.5449], ["C", 0.6667, 0.5, 0.5449], ["C", 0.8333, 0.8333, 0.5449], ["C", 0.6667, 1.0, 0.5449], ["C", 0.8333, 0.3333, 0.5449], ["C", 0.0, 0.6667, 0.5449], ["C", 0.0, 0.1667, 0.5449], ["Si", 0.1667, 0.5, 0.5023], ["Si", 0.3333, 0.8333, 0.5023], ["Si", 0.1667, 1.0, 0.5023], ["Si", 0.3333, 0.3333, 0.5023], ["Si", 0.5, 0.6667, 0.5023], ["Si", 0.5, 0.1667, 0.5023], ["Si", 0.6667, 0.5, 0.5023], ["Si", 0.8333, 0.8333, 0.5023], ["Si", 0.6667, 1.0, 0.5023], ["Si", 0.8333, 0.3333, 0.5023], ["Si", 0.0, 0.6667, 0.5023], ["Si", 0.0, 0.1667, 0.5023], ["C", 0.1667, 0.6667, 0.4882], ["C", 0.3333, 0.0, 0.4882], ["C", 0.1667, 0.1667, 0.4882], ["C", 0.3333, 0.5, 0.4882], ["C", 0.5, 0.8333, 0.4882], ["C", 0.5, 0.3333, 0.4882], ["C", 0.6667, 0.6667, 0.4882], ["C", 0.8333, 0.0, 0.4882], ["C", 0.6667, 0.1667, 0.4882], ["C", 0.8333, 0.5, 0.4882], ["C", 0.0, 0.8333, 0.4882], ["C", 0.0, 0.3333, 0.4882], ["Si", 0.1667, 0.6667, 0.4458], ["Si", 0.3333, 0.0, 0.4458], ["Si", 0.1667, 0.1667, 0.4458], ["Si", 0.3333, 0.5, 0.4458], ["Si", 0.5, 0.8333, 0.4458], ["Si", 0.5, 0.3333, 0.4458], ["Si", 0.6667, 0.6667, 0.4458], ["Si", 0.8333, 0.0, 0.4458], ["Si", 0.6667, 0.1667, 0.4458], ["Si", 0.8333, 0.5, 0.4458], ["Si", 0.0, 0.8333, 0.4458], ["Si", 0.0, 0.3333, 0.4458], ["C", 1.0, 0.5, 0.4318], ["C", 0.1667, 0.8333, 0.4318], ["C", 0.0, 0.0, 0.4318], ["C", 0.1667, 0.3333, 0.4318], ["C", 0.3333, 0.6667, 0.4318], ["C", 0.3333, 0.1667, 0.4318], ["C", 0.5, 0.5, 0.4318], ["C", 0.6667, 0.8333, 0.4318], ["C", 0.5, 1.0, 0.4318], ["C", 0.6667, 0.3333, 0.4318], ["C", 0.8333, 0.6667, 0.4318], ["C", 0.8333, 0.1667, 0.4318], ["Si", 1.0, 0.5, 0.3893], ["Si", 0.1667, 0.8333, 0.3893], ["Si", 0.0, 0.0, 0.3893], ["Si", 0.1667, 0.3333, 0.3893], ["Si", 0.3333, 0.6667, 0.3893], ["Si", 0.3333, 0.1667, 0.3893], ["Si", 0.5, 0.5, 0.3893], ["Si", 0.6667, 0.8333, 0.3893], ["Si", 0.5, 1.0, 0.3893], ["Si", 0.6667, 0.3333, 0.3893], ["Si", 0.8333, 0.6667, 0.3893], ["Si", 0.8333, 0.1667, 0.3893], ["C", 0.1667, 0.6667, 0.3751], ["C", 0.3333, 0.0, 0.3751], ["C", 0.1667, 0.1667, 0.3751], ["C", 0.3333, 0.5, 0.3751], ["C", 0.5, 0.8333, 0.3751], ["C", 0.5, 0.3333, 0.3751], ["C", 0.6667, 0.6667, 0.3751], ["C", 0.8333, 0.0, 0.3751], ["C", 0.6667, 0.1667, 0.3751], ["C", 0.8333, 0.5, 0.3751], ["C", 0.0, 0.8333, 0.3751], ["C", 0.0, 0.3333, 0.3751], ["H", 0.1667, 0.6667, 0.3511], ["H", 0.3333, 0.0, 0.3511], ["H", 0.1667, 0.1667, 0.3511], ["H", 0.3333, 0.5, 0.3511], ["H", 0.5, 0.8333, 0.3511], ["H", 0.5, 0.3333, 0.3511], ["H", 0.6667, 0.6667, 0.3511], ["H", 0.8333, 0.0, 0.3511], ["H", 0.6667, 0.1667, 0.3511], ["H", 0.8333, 0.5, 0.3511], ["H", 0.0, 0.8333, 0.3511], ["H", 0.0, 0.3333, 0.3511], ["Si", 0.0019, 0.4935, 0.9985], ["Si", 0.1658, 0.8291, 0.9989], ["Si", 0.9997, 0.0033, 0.0014], ["Si", 0.1709, 0.3332, 0.0006], ["Si", 0.3335, 0.6658, 0.9993], ["Si", 0.3336, 0.1631, 0.9999], ["Si", 0.4985, 0.4983, 0.0016], ["Si", 0.673, 0.8326, 0.9997], ["Si", 0.5028, 0.0002, 0.9976], ["Si", 0.6671, 0.3317, 0.9989], ["Si", 0.836, 0.6636, 0.0011], ["Si", 0.8293, 0.1635, 0.0011], ["C", 0.1668, 0.6643, 0.0134], ["C", 0.3341, 0.996, 0.0128], ["C", 0.1682, 0.1663, 0.0147], ["C", 0.3331, 0.5004, 0.0146], ["C", 0.5034, 0.8325, 0.0121], ["C", 0.4999, 0.3316, 0.0137], ["C", 0.6687, 0.6647, 0.0142], ["C", 0.8329, 0.9983, 0.0151], ["C", 0.6648, 0.1656, 0.0142], ["C", 0.8364, 0.4977, 0.0135], ["C", 0.0015, 0.8347, 0.0133], ["C", 0.0012, 0.3291, 0.0137], ["Si", 0.1666, 0.6662, 0.056], ["Si", 0.3337, 0.999, 0.0558], ["Si", 0.1668, 0.1667, 0.0568], ["Si", 0.3327, 0.5, 0.0568], ["Si", 0.5007, 0.8335, 0.0557], ["Si", 0.5, 0.3327, 0.0563], ["Si", 0.667, 0.6665, 0.0567], ["Si", 0.8329, 0.9995, 0.057], ["Si", 0.6657, 0.1663, 0.0563], ["Si", 0.834, 0.4992, 0.0561], ["Si", 0.0006, 0.8338, 0.0564], ["Si", 0.0003, 0.3327, 0.0563], ["C", 0.1667, 0.5, 0.0706], ["C", 0.3333, 0.8333, 0.0706], ["C", 0.1667, 1.0, 0.0706], ["C", 0.3333, 0.3333, 0.0706], ["C", 0.5, 0.6667, 0.0706], ["C", 0.5, 0.1667, 0.0706], ["C", 0.6667, 0.5, 0.0706], ["C", 0.8333, 0.8333, 0.0706], ["C", 0.6667, 1.0, 0.0706], ["C", 0.8333, 0.3333, 0.0706], ["C", 0.0, 0.6667, 0.0706], ["C", 0.0, 0.1667, 0.0706], ["Si", 0.1667, 0.5, 0.1131], ["Si", 0.3333, 0.8333, 0.1131], ["Si", 0.1667, 1.0, 0.1131], ["Si", 0.3333, 0.3333, 0.1131], ["Si", 0.5, 0.6667, 0.1131], ["Si", 0.5, 0.1667, 0.1131], ["Si", 0.6667, 0.5, 0.1131], ["Si", 0.8333, 0.8333, 0.1131], ["Si", 0.6667, 1.0, 0.1131], ["Si", 0.8333, 0.3333, 0.1131], ["Si", 0.0, 0.6667, 0.1131], ["Si", 0.0, 0.1667, 0.1131], ["C", 0.1667, 0.6667, 0.1273], ["C", 0.3333, 0.0, 0.1273], ["C", 0.1667, 0.1667, 0.1273], ["C", 0.3333, 0.5, 0.1273], ["C", 0.5, 0.8333, 0.1273], ["C", 0.5, 0.3333, 0.1273], ["C", 0.6667, 0.6667, 0.1273], ["C", 0.8333, 0.0, 0.1273], ["C", 0.6667, 0.1667, 0.1273], ["C", 0.8333, 0.5, 0.1273], ["C", 0.0, 0.8333, 0.1273], ["C", 0.0, 0.3333, 0.1273], ["Si", 0.1667, 0.6667, 0.1696], ["Si", 0.3333, 0.0, 0.1696], ["Si", 0.1667, 0.1667, 0.1696], ["Si", 0.3333, 0.5, 0.1696], ["Si", 0.5, 0.8333, 0.1696], ["Si", 0.5, 0.3333, 0.1696], ["Si", 0.6667, 0.6667, 0.1696], ["Si", 0.8333, 0.0, 0.1696], ["Si", 0.6667, 0.1667, 0.1696], ["Si", 0.8333, 0.5, 0.1696], ["Si", 0.0, 0.8333, 0.1696], ["Si", 0.0, 0.3333, 0.1696], ["C", 1.0, 0.5, 0.1837], ["C", 0.1667, 0.8333, 0.1837], ["C", 0.0, 0.0, 0.1837], ["C", 0.1667, 0.3333, 0.1837], ["C", 0.3333, 0.6667, 0.1837], ["C", 0.3333, 0.1667, 0.1837], ["C", 0.5, 0.5, 0.1837], ["C", 0.6667, 0.8333, 0.1837], ["C", 0.5, 1.0, 0.1837], ["C", 0.6667, 0.3333, 0.1837], ["C", 0.8333, 0.6667, 0.1837], ["C", 0.8333, 0.1667, 0.1837], ["Si", 1.0, 0.5, 0.2262], ["Si", 0.1667, 0.8333, 0.2262], ["Si", 0.0, 0.0, 0.2262], ["Si", 0.1667, 0.3333, 0.2262], ["Si", 0.3333, 0.6667, 0.2262], ["Si", 0.3333, 0.1667, 0.2262], ["Si", 0.5, 0.5, 0.2262], ["Si", 0.6667, 0.8333, 0.2262], ["Si", 0.5, 1.0, 0.2262], ["Si", 0.6667, 0.3333, 0.2262], ["Si", 0.8333, 0.6667, 0.2262], ["Si", 0.8333, 0.1667, 0.2262], ["C", 0.1667, 0.6667, 0.2403], ["C", 0.3333, 0.0, 0.2403], ["C", 0.1667, 0.1667, 0.2403], ["C", 0.3333, 0.5, 0.2403], ["C", 0.5, 0.8333, 0.2403], ["C", 0.5, 0.3333, 0.2403], ["C", 0.6667, 0.6667, 0.2403], ["C", 0.8333, 0.0, 0.2403], ["C", 0.6667, 0.1667, 0.2403], ["C", 0.8333, 0.5, 0.2403], ["C", 0.0, 0.8333, 0.2403], ["C", 0.0, 0.3333, 0.2403], ["H", 0.1667, 0.6667, 0.2644], ["H", 0.3333, 0.0, 0.2644], ["H", 0.1667, 0.1667, 0.2644], ["H", 0.3333, 0.5, 0.2644], ["H", 0.5, 0.8333, 0.2644], ["H", 0.5, 0.3333, 0.2644], ["H", 0.6667, 0.6667, 0.2644], ["H", 0.8333, 0.0, 0.2644], ["H", 0.6667, 0.1667, 0.2644], ["H", 0.8333, 0.5, 0.2644], ["H", 0.0, 0.8333, 0.2644], ["H", 0.0, 0.3333, 0.2644], ["Al", 0.5396, 0.5127, 0.8925], ["O", 0.3142, 0.15, 0.6506], ["Al", 0.6652, 0.6511, 0.9446], ["O", 0.7078, 0.8359, 0.9621], ["Al", 0.6205, 0.022, 0.7757], ["O", 0.9495, 0.1822, 0.9167], ["O", 0.8884, 0.9572, 0.8669], ["O", 0.684, 0.3398, 0.6523], ["O", 0.8558, 0.1507, 0.8479], ["O", 0.807, 0.1649, 0.6525], ["O", 0.1015, 0.0771, 0.704], ["Al", 0.7953, 0.2433, 0.8248], ["O", 0.9011, 0.6176, 0.7046], ["Al", 0.5366, 0.7668, 0.725], ["O", 0.8581, 0.389, 0.9112], ["O", 0.983, 0.5017, 0.6541], ["O", 0.9669, 0.9877, 0.7507], ["B", 0.9778, 0.9771, 0.6833], ["Al", 0.7436, 0.5005, 0.8447], ["O", 0.147, 0.8065, 0.9618], ["O", 0.0907, 0.6965, 0.9106], ["Al", 0.0229, 0.6368, 0.7874], ["O", 0.5785, 0.6634, 0.869], ["O", 0.0735, 0.0531, 0.8188], ["Al", 0.9408, 0.8337, 0.8782], ["O", 0.018, 0.8017, 0.7818], ["Al", 0.4657, 0.1547, 0.7905], ["O", 0.6628, 0.5142, 0.9203], ["O", 0.6159, 0.1255, 0.809], ["O", 0.1822, 0.6277, 0.7938], ["O", 0.8999, 0.3367, 0.7061], ["O", 0.5054, 0.5423, 0.652], ["O", 0.1126, 0.8663, 0.8614], ["O", 0.8098, 0.0603, 0.7916], ["O", 0.5661, 0.1815, 0.9064], ["O", 0.367, 0.3567, 0.6954], ["O", 0.8131, 0.0685, 0.708], ["O", 0.3586, 0.6989, 0.7437], ["O", 0.5928, 0.6466, 0.7086], ["Al", 0.7143, 0.7207, 0.6747], ["O", 0.9445, 0.362, 0.8026], ["O", 0.8154, 0.6694, 0.6515], ["O", 0.4954, 0.9793, 0.6517], ["O", 0.2875, 0.0299, 0.8037], ["Al", 0.9971, 0.3787, 0.9284], ["O", 0.412, 0.4495, 0.7562], ["O", 0.4962, 0.3229, 0.7954], ["O", 0.4063, 0.8294, 0.909], ["O", 0.9319, 0.5114, 0.7573], ["Al", 0.3405, 0.502, 0.9389], ["O", 0.2055, 0.1467, 0.7562], ["O", 0.4566, 0.8775, 0.796], ["O", 0.3676, 0.0943, 0.7077], ["Al", 0.3518, 0.8207, 0.6722], ["O", 0.6192, 0.3835, 0.7256], ["O", 0.8722, 0.6435, 0.8695], ["O", 0.6653, 0.3297, 0.9632], ["O", 0.1844, 0.35, 0.6514], ["Al", 0.892, 0.019, 0.8249], ["O", 0.7893, 0.8309, 0.8155], ["B", 0.0909, 0.0755, 0.7356], ["Al", 0.5358, 0.2278, 0.8682], ["O", 0.3591, 0.3772, 0.9056], ["Al", 0.3321, 0.4802, 0.6715], ["Al", 0.1199, 0.995, 0.7858], ["Al", 0.5364, 0.184, 0.7221], ["Al", 0.5338, 0.0119, 0.923], ["O", 0.5183, 0.1013, 0.7576], ["O", 0.6886, 0.9725, 0.9087], ["O", 0.2878, 0.5389, 0.7044], ["Al", 0.8239, 0.7002, 0.7978], ["B", 0.2703, 0.6392, 0.7174], ["O", 0.4973, 0.52, 0.965], ["Al", 0.2304, 0.3328, 0.7705], ["Al", 0.2396, 0.6921, 0.9294], ["O", 0.1958, 0.3346, 0.9624], ["O", 0.5065, 0.8583, 0.6962], ["O", 0.172, 0.1323, 0.9097], ["B", 0.2818, 0.2353, 0.8936], ["O", 0.6767, 0.8502, 0.6534], ["O", 0.7212, 0.6015, 0.7647], ["O", 0.9143, 0.8277, 0.9171], ["Al", 0.6962, 0.3631, 0.9252], ["Al", 0.2921, 0.173, 0.6873], ["O", 0.3189, 0.1961, 0.8669], ["O", 0.6554, 0.5747, 0.8209], ["Al", 0.8535, 0.0854, 0.8843], ["Al", 0.4985, 0.96, 0.8316], ["Al", 0.4989, 0.4577, 0.7219], ["O", 0.1729, 0.8083, 0.6548], ["O", 0.2221, 0.3966, 0.8063], ["Al", 0.541, 0.5005, 0.7877], ["O", 0.5606, 0.8621, 0.8514], ["O", 0.3328, 0.6645, 0.6515], ["Al", 0.8371, 0.0208, 0.9435], ["O", 0.8344, 0.6666, 0.9636], ["O", 0.788, 0.1893, 0.7491], ["Al", 0.8303, 0.0332, 0.7494], ["O", 0.72, 0.3197, 0.848], ["O", 0.1902, 0.5066, 0.9187], ["O", 0.8162, 0.1453, 0.965], ["O", 0.3134, 0.1549, 0.9639], ["Al", 0.8001, 0.5348, 0.7362], ["O", 0.4251, 0.0474, 0.8522], ["O", 0.3268, 0.654, 0.9621], ["O", 0.5792, 0.4101, 0.8681], ["Al", 0.6087, 0.7187, 0.831], ["Al", 0.6625, 0.0063, 0.6763], ["Al", 0.0538, 0.668, 0.8705], ["O", 0.1091, 0.5612, 0.852], ["Al", 0.3671, 0.6974, 0.7841], ["Al", 0.5416, 0.7884, 0.8908], ["O", 0.5035, 0.9977, 0.9611], ["Al", 0.8236, 0.3312, 0.6709], ["O", 0.0, 0.0308, 0.9636], ["O", 0.2082, 0.7104, 0.7026], ["B", 0.7978, 0.1941, 0.7152], ["Al", 0.2375, 0.0349, 0.8434], ["Al", 0.9486, 0.353, 0.7611], ["O", 0.0094, 0.4795, 0.9625], ["Al", 0.1713, 0.1628, 0.9474], ["O", 0.6595, 0.1588, 0.6994], ["O", 0.4869, 0.6441, 0.7994], ["O", 0.0814, 0.3142, 0.7515], ["O", 0.8877, 0.5859, 0.8146], ["Al", 0.1217, 0.4727, 0.8199], ["O", 0.8662, 0.8619, 0.6946], ["O", 0.6429, 0.8946, 0.7516], ["O", 0.0091, 0.0162, 0.6539], ["Al", 0.9925, 0.7438, 0.9376], ["O", 0.5163, 0.6482, 0.9197], ["Al", 0.0398, 0.6565, 0.6802]]}, "definitions": "The barrier for holes is the channel's valence edge less the insulator's, and that for electrons is the insulator's conduction edge less the channel's. By our own rule, the glass's valence edge passes over one filled level for every 20 anions, which in oxides usually puts it 0.2 to 0.7 eV under the highest, and with nitrogen can put it further. Its conduction edge passes over up to as many empty levels that are spread over fewer than ten atoms.", "run_times": ["r²SCAN and HSE06 on the channel's crystal (8 atoms): 8 s on 16 vCPUs (Intel Xeon).", "melt, quench and vibrations of the glass with PET-MAD, 6 runs (125 atoms): 1,231 to 2,042 s each on 4 vCPUs (AMD EPYC, Intel Xeon).", "r²SCAN relaxation of the glass in the DFT code, 6 runs (125 atoms): 107 to 1,003 s each on 16 vCPUs (AMD EPYC, Intel Xeon).", "levels of the glass in the DFT code, once with HSE06 and twice with dielectric-dependent PBE0, 6 runs (125 atoms): 132 to 288 s each on 16 vCPUs (AMD EPYC, Intel Xeon).", "melt and quench of the insulator on the channel with PET-MAD, 10 runs (300 atoms): 664 to 3,143 s each on 16 vCPUs (AMD EPYC, Intel Xeon).", "r²SCAN relaxation of the stack in the DFT code, 10 runs (396 atoms): 184 to 612 s each on 16 vCPUs (Intel Xeon)."]}